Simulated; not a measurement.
{"formula": "CsCl", "space_group": "Pm-3m", "property": "the elastic constants, and the bulk, shear and Young's moduli", "method": {"name": "small strains, starting from the crystal as relaxed in vdW-DF2", "program": "VASP 6.6.1", "run_in": "vdW-DF2", "as_run": ["VASP strained the relaxed crystal, in vdW-DF2."], "in_general": "The cell is strained slightly along each independent direction, its atoms are relaxed, and the elastic constants are read from the stresses, in the ground state's own method and magnetic order. The moduli are Hill's means for a dense polycrystal at 0 K. They say how a perfect crystal gives at first, and nothing of when it yields or breaks. Our DFT code, VASP or ABINIT gives the forces and stresses, and our own scripts fit the constants to them. Outside our DFT code they also relax the atoms, and they correct VASP's stress for its cutoff."}, "notes": ["VASP strained the relaxed crystal, in vdW-DF2."], "structure": {"cell": {"a": 4.214}, "sites": [["Cs", "1a", 0, 0, 0], ["Cl", "1b", 0.5, 0.5, 0.5]], "relaxed_in": "vdW-DF2", "starting_structure": "a measured one from the Crystallography Open Database"}, "values": {"bulk_modulus_in_GPa": 18, "shear_modulus_in_GPa": 10, "Young's_modulus_in_GPa": 25}, "notes_on_the_results": {"notes": ["Elastic constants in GPa (atoms relaxed under strains of about 1%): C₁₁ = 36.0, C₁₂ = 9.6, C₄₄ = 8.1.", "A polycrystal, by Hill's mean: bulk modulus 18.4 GPa, shear modulus 9.8 GPa, Young's modulus 25.1 GPa, Poisson's ratio 0.27."]}, "run_times": {"this_calculation": ["The learned potential PET-OMat, finite-difference Hessian to precondition DFT's relaxation, 2 runs (2 atoms): 1 s each on 4 vCPUs (AMD EPYC).", "VASP, vdW-DF2 relaxation in a fixed cell for the elastic constants, 2 runs (2 atoms, 256 k-points, 1 step): 13 to 18 s each on 16 vCPUs (AMD EPYC).", "Together these used 8.4 vCPU-minutes."]}}